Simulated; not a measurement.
{"material": "amorphous Si₂₂Ge₁₉As₇Se₅₂", "nominal_atomic_percent": {"As": 7.0, "Ge": 19.0, "Se": 52.0, "Si": 22.0}, "how_its_cells_were_made": "A learned potential (a NEP) cooled 6 melts of about 100 atoms (starting temperature 1200 K) at 0.7 K/ps, under 0.3 GPa, and another, PET-MAD, annealed them. VASP, in r²SCAN+rVV10 without spin, then relaxed each glass's atoms and volume at 0 K. The melts were cooled under a load, which was chosen to bring six trial glasses near their measured densities. So fast a quench leaves more disorder than a real glass has, and the composition may really crystallise or unmix.", "cell": "Number 4 of 6. One cell's values scatter about the glass's.", "atoms_in_the_cell": {"As": 8, "Ge": 19, "Se": 53, "Si": 22}, "structure": {"method": "A learned potential's quench, last relaxed in r²SCAN+rVV10 by our DFT code.", "cubic_cell_side_angstrom": 14.328, "positions_angstrom": {"As": [[13.15, 12.47, 10.29], [12.34, 5.0, 9.24], [4.57, 12.58, 1.35], [9.83, 1.63, 2.17], [6.23, 13.89, 2.69], [1.19, 12.27, 4.27], [3.94, 5.62, 9.0], [1.99, 4.15, 9.58]], "Ge": [[13.61, 8.0, 2.56], [0.6, 8.26, 10.31], [0.19, 5.76, 10.35], [0.02, 2.04, 0.47], [3.06, 9.29, 6.84], [3.62, 7.98, 10.13], [8.31, 14.11, 1.45], [12.19, 4.97, 12.95], [11.41, 10.71, 10.39], [5.81, 5.45, 11.0], [3.42, 12.82, 3.52], [8.35, 2.82, 8.63], [12.85, 2.17, 2.76], [5.48, 5.76, 6.68], [9.63, 4.78, 3.75], [12.48, 8.66, 9.63], [11.81, 3.47, 11.04], [2.12, 11.79, 6.54], [3.69, 12.56, 8.61]], "Se": [[9.79, 7.65, 1.49], [2.22, 0.09, 9.61], [7.58, 1.12, 13.91], [8.18, 8.69, 6.24], [8.75, 13.08, 11.8], [11.98, 4.56, 0.95], [9.04, 6.93, 9.13], [2.28, 8.27, 13.47], [4.52, 6.51, 1.18], [5.84, 2.92, 2.21], [1.35, 4.21, 7.19], [6.12, 2.57, 9.74], [11.15, 10.45, 12.76], [2.47, 12.32, 12.82], [4.82, 11.53, 5.0], [7.34, 9.85, 2.95], [5.62, 7.84, 11.89], [5.23, 14.08, 7.34], [4.87, 9.2, 8.41], [11.84, 8.74, 7.31], [1.12, 7.97, 7.82], [1.02, 14.18, 1.45], [3.53, 0.79, 4.23], [3.17, 9.35, 2.7], [9.47, 12.08, 0.98], [14.17, 0.33, 6.94], [8.53, 0.19, 8.64], [0.34, 2.41, 4.42], [7.43, 5.64, 4.31], [0.14, 10.93, 7.6], [11.25, 6.18, 4.77], [9.48, 2.69, 11.13], [12.25, 14.07, 3.44], [7.65, 2.02, 5.42], [11.08, 9.98, 4.0], [10.74, 6.78, 12.43], [3.88, 4.79, 12.37], [4.52, 3.8, 5.56], [9.29, 10.73, 9.22], [0.07, 8.72, 4.72], [5.52, 13.26, 10.95], [13.42, 1.77, 10.64], [0.82, 6.26, 1.99], [11.28, 12.75, 6.8], [8.25, 4.71, 0.02], [14.08, 10.07, 1.42], [8.52, 12.32, 5.18], [11.89, 14.24, 13.38], [0.17, 5.31, 12.72], [3.5, 7.15, 5.49], [11.2, 2.18, 6.1], [3.44, 1.32, 13.08], [2.16, 3.12, 1.32]], "Si": [[9.89, 5.37, 1.44], [9.68, 8.84, 7.97], [8.88, 10.13, 4.61], [10.4, 12.52, 13.3], [6.73, 11.89, 3.83], [1.82, 1.61, 2.94], [2.96, 13.88, 0.12], [1.1, 10.15, 3.29], [4.05, 6.86, 13.3], [2.43, 6.18, 7.28], [12.05, 0.03, 11.07], [9.76, 0.41, 10.64], [3.34, 13.99, 11.5], [12.24, 0.16, 5.64], [6.4, 3.6, 4.31], [6.17, 0.36, 9.25], [2.53, 7.64, 1.34], [9.68, 2.45, 4.4], [11.1, 6.81, 10.17], [11.28, 7.85, 3.19], [7.89, 2.73, 1.16], [13.25, 12.82, 7.95]]}}, "density": {"method": "The volume that VASP's r²SCAN+rVV10 gave after the learned potential's quench.", "known_error": "It was about 4% under the measured density in 32 chalcogenide glasses and films.", "g_per_cm3": 3.83}, "thermal_conductivity": {"method": "Calculated by the harmonic theory of Allen and Feldman, in r²SCAN+rVV10 without spin, by our plane-wave PAW DFT code. That relaxed the cell's atoms again at its volume, to 0.003 eV/Å, and found its force constants by perturbation theory, at 300 eV and Γ. They were interpolated to 4×4×4 wavevectors, with the long-ranged forces of the Born charges. A mode's diffusivity sums its couplings to the others by the heat flux, and we gave that sum's delta function a Gaussian's standard deviation of 0.48 meV, which is four spacings of the lower half of the modes. The modes have Bose–Einstein statistics, and the structure is frozen at every temperature. Anharmonicity, the long free paths of sound waves, any electrons' heat and a film's interfaces are left out.", "known_error": "It usually reads low, and it failed its check on changes. For about 35 chalcogenide glasses and films at room temperature, it gave a median of about 0.75 of the measured value, and 0.6 to 1.15 for eight in ten. Most bulk selenides read about 0.7, as did Ge₂Sb₂Te₅, the best-measured film, while one laboratory's films and two Te-rich glasses mostly read high. It followed the changes among bulk Ge–Ga–Se glasses, but among like tellurides it did worse than assuming none. Other temperatures are unchecked, and many such glasses soften or crystallise below 600 K.", "at_300_k_w_per_m_k": 0.152, "along_x_y_and_z_at_300_k_w_per_m_k": [0.149, 0.139, 0.167], "by_temperature_w_per_m_k": {"100 K": 0.132, "150 K": 0.142, "200 K": 0.147, "250 K": 0.15, "300 K": 0.152, "400 K": 0.154, "500 K": 0.155, "600 K": 0.155}}, "dielectric_response": {"method": "Perturbation theory in r²SCAN+rVV10 by our DFT code, on one shifted k-point, with the ions' part from the harmonic modes at Γ. One soft mode can dominate that part in a cell.", "known_error": "These weren't checked against measurements, and defect levels in a quenched cell's gap can inflate them. In 99 chalcogenide cells the electronic constant was a median 6% above that of a method in VASP, and the static one 9%. In this cell, the program warned that the k-points may be too few for this response.", "electronic_dielectric_constant": 7.46, "static_dielectric_constant": 11.0, "mean_born_charges_e": {"As": -0.48, "Ge": 1.54, "Se": -1.41, "Si": 2.25}}, "run_times": ["r²SCAN+rVV10 relaxation, perturbation theory with a field and Allen–Feldman sums in our DFT code (102 atoms): 1,012 s on 16 vCPUs (AMD EPYC)."]}